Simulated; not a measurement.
{"formula": "Hf2TaAu", "space_group": "P4/mmm", "property": "Bader charges", "method": {"name": "r²SCAN, with Bader's analysis of the density", "program": "our DFT code", "known_error": "In our tests on over 100 crystals, our DFT code's and VASP's mean charges of an element differed by 0.01 e in the median, and by about 0.3 e at most, in perchlorates, where our DFT code's match a calculation with all the electrons."}, "notes": ["A Bader charge is not an oxidation state: in a salt it's usually smaller, and in an alloy it also counts how the atoms share the space.", "Our own script averages the atoms' charges, and gives any maximum of the density on a bond between two like atoms of a non-metal or metalloid to those atoms.", "Electrons between the atoms, as in an electride, count as an atom's unless the density has a maximum there.", "The values leave out spin–orbit coupling."], "values": {"mean_charges_e": {"Hf": 1.11, "Ta": -0.72, "Au": -1.5}, "mean_basin_volumes_Å3": {"Hf": 15.8, "Ta": 22.4, "Au": 24.6}}, "structure": {"cell": {"a": 3.31, "c": 7.174}, "sites": [["Hf", "2g", 0, 0, 0.2478], ["Ta", "1c", 0.5, 0.5, 0], ["Au", "1d", 0.5, 0.5, 0.5]], "relaxed_in": "r²SCAN", "starting_structure": "a calculated one from the Alexandria database"}, "ground_state": {"method": "r²SCAN", "program": "our DFT code", "energy_above_hull_meV_per_atom": 95, "magnetic_order": "none"}, "run_times": {"this_property": ["Our DFT code, r²SCAN single point with Bader charges (4 atoms, 2,700 k-points): 21 s on 4 vCPUs (AMD EPYC)."]}}